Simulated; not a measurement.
{"formula": "Sr3Sc2O6", "space_group": "I4/mmm", "property": "point defect", "of": {"defect": "Sr on Sc's site"}, "method": {"name": "DD-RSH-CAM supercell at one k-point, with the atoms held where r²SCAN left them after a search in PBEsol, and corrected for its size", "program": "VASP 6.6.1, with our DFT code for the band gap and the permittivities, and pydefect 0.10.1 for the correction"}, "notes": ["Charges from +1 to −1 were calculated, in a supercell of 99 atoms whose images lie 12.2 Å apart. There, at one mean-value k-point, away from Γ, VASP relaxed ten defect structures with PBEsol, and then, with r²SCAN, the best at each charge that the defect held. A relaxation stops, often at its first step in the second functional, once it is predicted to gain under 4 meV more in the first or 8 meV in the second, and that gain is counted. One that runs out of steps may have up to 50 meV left. The size correction (after Kumagai and Oba) uses a static permittivity of 14 to 30 by axis.", "This Sr has no valence electron left to give once the defect's charge is −1, so at +1 the further holes are on the host's atoms. Only the nearest neighbours are listed, so longer bonds may be left out.", "In our tests on nine oxides of Zn, Cd or main-group metals, DD-RSH-CAM's gap was always wider than the measured one, by 0.7 eV on average. So this gap may be too wide, and levels may lie nearer one edge or both than is given.", "The remaining notes are on the crystal's structure and ground state.", "The gap in r²SCAN is typically 20 to 30% too narrow, by our tests."], "caution": "Some of these results are doubtful; see the notes after them.", "values": {"host_band_gap_eV": 5.51, "stable_charges": [1, -1], "transition_levels": [{"charges": "+1/-1", "above_valence_band_eV": 1.8, "below_conduction_band_eV": 3.71}]}, "structure": {"cell": {"a": 4.056, "c": 20.066}, "sites": [["Sr", "2a", 0, 0, 0], ["Sr", "4e", 0, 0, 0.1811], ["Sc", "4e", 0, 0, 0.3986], ["O", "4e", 0, 0, 0.3013], ["O", "8g", 0, 0.5, 0.0826]], "relaxed_in": "r²SCAN", "starting_structure": "a calculated one, made by putting other elements into a structure from the Materials Project or the Crystallography Open Database and relaxing it with the learned potential PET-OMat"}, "ground_state": {"method": "r²SCAN", "program": "our DFT code", "energy_above_hull_meV_per_atom": 35, "magnetic_order": "none"}, "notes_on_the_results": {"notes": ["VASP then ran DD-RSH-CAM on three of the defect's structures and on the perfect cell, with the atoms held. Those are the states that were stable in r²SCAN or might become so, and the hybrid hasn't tested any other charge. The valence-band top is the perfect cell's highest level, moved by r²SCAN's step from its k-point to the true top, and the gap of 5.5 eV is DD-RSH-CAM's by our DFT code. DD-RSH-CAM's share of exact exchange falls from 100% at short range to 27% at long range, which is the inverse of the crystal's electronic permittivity, and is half way between at 0.3 Å.", "As the Fermi level rises through the gap, the defect's charge goes from +1 to −1. (+1/−1) lies 1.80 eV above the valence-band top and 3.71 eV below the conduction-band bottom. It takes more than one electron at once (negative U), and there the charge 0 lies 0.18 eV higher.", "Counting from the valence-band top, the study from r²SCAN's energies, in HSE06's gap of 4.0 eV, has (+1/0) at 0.65 eV; (0/−1) at 0.84 eV. That puts (+1/0) 3.40 eV and (0/−1) 3.21 eV below HSE06's conduction-band bottom. That study's energy at a charge of 0 isn't plain r²SCAN's, whose self-interaction tends to spread a carrier. The trapped hole's energy is taken from its orbital, as calculated in the same structure without that carrier.", "At a charge of −1, it has 5 O at 2.31 to 2.40 Å, where Sc had 5 O at 1.95 to 2.06 Å, and one O atom has moved 1.2 Å off its site. At a charge of +1, it has 5 O at 2.32 to 2.55 Å, where Sc had 5 O at 1.95 to 2.06 Å, and lies 0.6 Å off the site, and one O atom has moved 1.3 Å off its site, and two O have formed a bond of 1.51 Å.", "At a charge of +1, DD-RSH-CAM leaves a force of 1.2 eV/Å, net of any in the perfect cell, on an atom, so that state might gain up to some tenths of an eV by relaxing. With self-interaction taken out, the study in r²SCAN traps a hole 0.84 eV from the valence-band top, at a charge of 0. Methods can differ by half an eV or more on such a carrier, even on one structure."], "on_the_method": {"known_error": "This sort of defect wasn't checked systematically, but donors' levels deeper than 0.1 eV were 0.4 eV from measured ones on average, and anion vacancies' 0.2 eV."}}, "run_times": {"this_property": ["Our DFT code, r²SCAN DFPT permittivity and Born charges with their ground state (11 atoms, 64 k-points, further k-points of its own for the field's response): 16 s on 4 vCPUs (AMD EPYC).", "Our DFT code, RPA@r²SCAN dielectric matrix at one q-point with its ground state (11 atoms, 9 k-points, 689 empty bands, 150 eV screening cutoff): 10 s on 16 vCPUs (AMD EPYC).", "Our DFT code, DD-RSH-CAM single point (11 atoms, 49 k-points): 17 s on 16 vCPUs (AMD EPYC).", "Our DFT code, DD-RSH-CAM's screened stand-in single point with band energies (11 atoms, 49 k-points, bands at 2 k-points): 41 s on 16 vCPUs (AMD EPYC).", "Our DFT code, r²SCAN single point (11 atoms, 64 k-points): 7 s on 4 vCPUs (AMD EPYC).", "Our DFT code, HSE06 single point with band energies (11 atoms, 49 k-points, bands at 2 k-points): 30 s on 16 vCPUs (AMD EPYC).", "Our DFT code, r²SCAN single point with band energies (11 atoms, 147 k-points, bands at 4 k-points): 10 s on 4 vCPUs (AMD EPYC).", "Our DFT code, r²SCAN DFPT Γ-point phonons, permittivity and Born charges with their ground state (11 atoms, 64 k-points, further k-points of its own for the field's response): 15 s on 16 vCPUs (AMD EPYC).", "pydefect, finite-size charge corrections, 19 runs: 2 to 3 s each on 4 vCPUs, summing to 42 s.", "Its runs, timed or not, include those on the perfect crystal, and the semilocal search for the defect's structures."]}}